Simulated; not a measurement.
{"formula": "Ba2Zn3F10", "space_group": "C2/m", "property": "electronic permittivity and Born charges", "method": {"name": "HSE06 perturbation theory, with the ions held, on the structure from r²SCAN", "program": "dft", "known_error": "In our tests of HSE06 on 19 crystals without moments, the electronic permittivity was typically 2% from the measured one, and at worst 35% too low."}, "notes": ["The indices and the reflectance, at normal incidence, hold well below the gap and above the vibrations, and the polarisability is by Clausius and Mossotti's relation. A single permittivity is a mean over directions, and the single index and the reflectance follow from the mean electronic permittivity. The principal indices are listed lowest first, and the birefringence is their spread.", "Tensors have x along a and y in the plane of a and b, and a Born tensor is that of the atom at its site's listed position, with a row for each direction of the field. An element's sites are numbered in the structure's order.", "The structure's stability wasn't tested in HSE06.", "The remaining notes are on the crystal's structure and ground state.", "The gap of a halide in r²SCAN is typically 25 to 35% too narrow, by our tests."], "values": {"electronic_permittivity": 2.37, "refractive_index": 1.54, "principal_refractive_indices": [1.534, 1.541, 1.546], "birefringence": 0.012, "reflectance_below_the_gap": 0.045, "electronic_polarisability_Å3_per_formula_unit": 15.3, "electronic_permittivity_tensor": [[2.37, 0, 0], [0, 2.39, 0], [0, 0, 2.35]], "born_charges_e": [{"site": "Ba1", "mean": 2.65, "tensor": [[2.71, 0, -0.09], [0, 2.65, 0], [-0.12, 0, 2.59]]}, {"site": "Ba2", "mean": 2.67, "tensor": [[2.66, 0, -0.03], [0, 2.66, 0], [-0.05, 0, 2.69]]}, {"site": "Zn1", "mean": 2.26, "tensor": [[2.39, 0, -0.02], [0, 2.37, 0], [-0.02, 0, 2.0]]}, {"site": "Zn2", "mean": 2.26, "tensor": [[2.13, 0, 0.02], [0, 2.38, 0], [0.04, 0, 2.26]]}, {"site": "Zn3", "mean": 2.3, "tensor": [[2.36, 0, 0.07], [0, 2.2, 0], [0.13, 0, 2.33]]}, {"site": "F1", "mean": -1.24, "tensor": [[-1.3, 0.24, 0.03], [0.25, -1.36, -0.05], [0, -0.03, -1.07]]}, {"site": "F2", "mean": -1.23, "tensor": [[-1.42, 0, -0.13], [0, -1.3, 0], [-0.14, 0, -0.96]]}, {"site": "F3", "mean": -1.15, "tensor": [[-1.12, 0, 0.16], [0, -1.22, 0], [0.14, 0, -1.1]]}, {"site": "F4", "mean": -1.21, "tensor": [[-1.08, 0, -0.04], [0, -1.15, 0], [-0.04, 0, -1.42]]}, {"site": "F5", "mean": -1.22, "tensor": [[-0.97, 0, -0.03], [0, -1.12, 0], [-0.02, 0, -1.57]]}, {"site": "F6", "mean": -1.17, "tensor": [[-0.76, 0, -0.02], [0, -1.18, 0], [-0.02, 0, -1.57]]}, {"site": "F7", "mean": -1.2, "tensor": [[-1.45, -0.14, -0.07], [-0.11, -1.15, 0.01], [-0.06, 0.03, -1.02]]}, {"site": "F8", "mean": -1.25, "tensor": [[-1.35, 0.19, 0.1], [0.21, -1.32, -0.04], [0.11, -0.04, -1.07]]}]}, "structure": {"cell": {"a": 18.675, "b": 5.997, "c": 7.841, "beta": 111.48}, "sites": [["Ba", "4i", 0.1151, 0, 0.7206], ["Ba", "4i", 0.2197, 0, 0.314], ["Zn", "4g", 0, 0.2426, 0], ["Zn", "4i", 0.3238, 0, 0.9789], ["Zn", "4i", 0.4258, 0, 0.5468], ["F", "4e", 0.25, 0.25, 0], ["F", "4h", 0, 0.2754, 0.5], ["F", "4i", 0.0153, 0, 0.1868], ["F", "4i", 0.2628, 0, 0.7145], ["F", "4i", 0.3653, 0, 0.253], ["F", "4i", 0.4802, 0, 0.8188], ["F", "8j", 0.1123, 0.2365, 0.0314], ["F", "8j", 0.1495, 0.2597, 0.4751]], "relaxed_in": "r²SCAN", "starting_structure": "a calculated one from the Materials Project"}, "ground_state": {"method": "r²SCAN", "program": "dft", "energy_above_hull_meV_per_atom": 0, "magnetic_order": "none"}, "run_times": {"this_property": ["HSE06 single point (30 atoms, 9 k-points): 22 s on 16 vCPUs (Intel Xeon).", "HSE06 DFPT permittivity and Born charges with their ground state (30 atoms, 9 k-points, further k-points of its own for the field's response): 75 s on 16 vCPUs (AMD EPYC).", "Together these used 26 vCPU-minutes."]}}